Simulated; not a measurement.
{"formula": "NbFe4Ni15", "space_group": "P4/mmm", "property": "electric field gradients and quadrupole couplings", "method": {"name": "r²SCAN", "program": "our DFT code", "known_error": "In our tests on 74 crystals, none a known magnet or with a U, 83 quadrupole couplings lay typically 10% from the measured ones, but small ones can be far off, and in four salts with nearly degenerate d orbitals Fe's Mössbauer splittings were mostly 1.6 to 3 times too large."}, "notes": ["The gradients are for atoms at rest. Vzz is the tensor's principal value of largest size. A coupling is the size of eQVzz/h, for the isotope's tabulated quadrupole moment Q (Stone, IAEA, INDC(NDS)-0833, 2021). A site's number counts its element's sites in the structure's order.", "The gradients are those of the magnetic state, whose order, uneven filling of the orbitals or slight distortion can give a site a gradient or an asymmetry that the structure's symmetry forbids. Where it makes a site's atoms differ, the largest is given. An NQR line leaves out the hyperfine field of that order, which would split it.", "The remaining notes are on the crystal's structure and ground state.", "r²SCAN puts the magnetic metals Cr, Fe and Co too low in energy beside many of their compounds, so one that has been made can seem unstable, most of all where that element is among its competing phases.", "r²SCAN can give a metal moments that are too large, or that the real one lacks, and can choose the wrong order."], "caution": "Some of these results are doubtful; see the notes after them.", "values": {"sites": {"Nb": {"Vzz_1e21_V_per_m2": 0.8, "asymmetry": 0.0, "Vzz_axis": "along c", "isotope": "93Nb", "quadrupole_coupling_size_MHz": 6.2, "highest_NQR_line_MHz": 1.03}, "Fe1": {"Vzz_1e21_V_per_m2": -0.34, "asymmetry": 0.0}, "Fe2": {"Vzz_1e21_V_per_m2": -0.15, "asymmetry": 0.0}, "Ni1": {"Vzz_1e21_V_per_m2": -3.99, "asymmetry": 0.0, "isotope": "61Ni", "quadrupole_coupling_size_MHz": 15.6, "highest_NQR_line_MHz": 7.82}, "Ni2": {"Vzz_1e21_V_per_m2": 0.81, "asymmetry": 0.96, "isotope": "61Ni", "quadrupole_coupling_size_MHz": 3.15, "highest_NQR_line_MHz": 1.8}, "Ni3": {"Vzz_1e21_V_per_m2": -0.2, "asymmetry": 0.0, "isotope": "61Ni", "quadrupole_coupling_size_MHz": 0.797, "highest_NQR_line_MHz": 0.398}, "Ni4": {"Vzz_1e21_V_per_m2": 0.93, "asymmetry": 0.0, "isotope": "61Ni", "quadrupole_coupling_size_MHz": 3.63, "highest_NQR_line_MHz": 1.82}, "Ni5": {"Vzz_1e21_V_per_m2": -1.38, "asymmetry": 0.18, "isotope": "61Ni", "quadrupole_coupling_size_MHz": 5.4, "highest_NQR_line_MHz": 2.71}, "Ni6": {"Vzz_1e21_V_per_m2": 0.73, "asymmetry": 0.73, "isotope": "61Ni", "quadrupole_coupling_size_MHz": 2.86, "highest_NQR_line_MHz": 1.55}}}, "structure": {"cell": {"a": 3.546, "c": 17.663}, "sites": [["Nb", "1a", 0, 0, 0], ["Fe", "2g", 0, 0, 0.206], ["Fe", "2g", 0, 0, 0.4016], ["Ni", "1c", 0.5, 0.5, 0], ["Ni", "2e", 0, 0.5, 0.5], ["Ni", "2h", 0.5, 0.5, 0.2036], ["Ni", "2h", 0.5, 0.5, 0.4014], ["Ni", "4i", 0, 0.5, 0.105], ["Ni", "4i", 0, 0.5, 0.3029]], "relaxed_in": "r²SCAN", "starting_structure": "a calculated one from the Alexandria database"}, "ground_state": {"method": "r²SCAN", "program": "our DFT code", "energy_above_hull_meV_per_atom": 19, "magnetic_order": "antiferromagnetic", "kind_of_order_is_decided_in_this_method": false}, "notes_on_the_results": {"notes": ["By Löwdin's projections, Nb's d orbitals hold 4.51 electrons, and dxy + dx²−y² − (dxz + dyz)/2 − dz² is +0.02, with z along the axis of Vzz. These counts move charge from anions to cations, so they compare only between sites with like neighbours, and to about 0.03 electron. A positive imbalance makes Vzz more positive, but uneven p orbitals, which aren't counted, often outweigh it.", "The gradient at Ni1, Ni2, Ni3, Ni4, Ni5 and Ni6 is less sure than the known error says. In our repeats of gradients over 0.3 × 10²¹ V/m² that passed our other checks, our DFT code's and VASP's sizes differed by over a quarter at 17 of 48 sites of Ni and 12 of 44 of Ir, against 4% of all others.", "At Fe1, Fe2, Ni1, Ni2, Ni3, Ni4, Ni5 and Ni6, a coarser mesh of k-points may change the gradient by up to a quarter, or by 0.04 × 10²¹ V/m² where it is small.", "Where the asymmetry is near 1, Vzz's sign and axis say little.", "The remaining notes are on the crystal's structure and ground state.", "The magnetic order is undecided, since the lowest states are too close to rank with confidence."]}, "run_times": {"this_property": ["Our DFT code, r²SCAN single point with electric field gradients, 2 runs (40 atoms, spin-polarised): 75 s (128 k-points) and 2.1 min (200 k-points) on 16 vCPUs (Intel Xeon).", "Our DFT code, r²SCAN single point (40 atoms, 484 k-points, spin-polarised): 6.9 min on 16 vCPUs (Intel Xeon).", "Together these used 2.7 vCPU-hours."]}}